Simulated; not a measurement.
{"formula": "CdSiAs2", "space_group": "I-42d", "property": "electric field gradients and quadrupole couplings", "method": {"name": "r²SCAN", "program": "dft", "known_error": "In our tests on 74 crystals, 83 quadrupole couplings of various elements lay typically 10% from the measured ones, and within 25% four times in five, though small ones can be far off."}, "notes": ["The gradients are for atoms at rest. Vzz is the tensor's principal value of largest size. A coupling is the size of eQVzz/h, for the isotope's tabulated quadrupole moment Q (Stone, IAEA, INDC(NDS)-0833, 2021)."], "structure": {"cell": {"a": 5.918, "c": 10.934}, "sites": [["Cd", "4a", 0, 0, 0], ["Si", "4b", 0, 0, 0.5], ["As", "8d", 0.2905, 0.25, 0.125]], "relaxed_in": "r²SCAN", "starting_structure": "a calculated one from the Materials Project"}, "values": {"sites": {"Cd": {"Vzz_1e21_V_per_m2": 5.9, "asymmetry": 0.0}, "Si": {"Vzz_1e21_V_per_m2": 0.069, "asymmetry": 0.0}, "As": {"Vzz_1e21_V_per_m2": -13.3, "asymmetry": 0.8, "Vzz_axis": "at 86° to its shortest bond (to Si)", "isotope": "75As", "quadrupole_coupling_size_MHz": 100, "highest_NQR_line_MHz": 55.1}}}, "ground_state": {"method": "r²SCAN", "program": "dft", "energy_above_hull_meV_per_atom": 0, "magnetic_order": "none"}, "notes_on_the_results": {"notes": ["By Löwdin's projections, As's p orbital along the axis of Vzz holds 1.59 electrons, and the two across it 1.21 each on average. These counts move charge from anions to cations, so they compare only between sites with like neighbours, and to about 0.03 electron. They can explain a change of tens of percent in a gradient, but no smaller one.", "The remaining notes are on the crystal's structure and ground state.", "At its size, the gap in r²SCAN is typically 20 to 40% too narrow, by our tests, and can be under half the real one."]}, "run_times": {"this_property": ["r²SCAN single point with electric field gradients (8 atoms, 200 k-points): 10 s on 4 vCPUs (AMD EPYC).", "r²SCAN single point (8 atoms, 200 k-points): 8 s on 4 vCPUs (AMD EPYC).", "Together these used 72 vCPU-seconds."]}}